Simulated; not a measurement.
{"formula": "Y2Ir4CuGa3", "space_group": "P-4m2", "property": "Mössbauer parameters", "of": {"nucleus": "193Ir"}, "method": {"name": "r²SCAN", "program": "dft", "known_error": "These runs use's own PAW data, which differ from the ground state's."}, "notes": ["Spin–orbit coupling is left out, which can move the gradients at and beside Ir. In our tests it moved some heavy elements' by next to nothing, and Bi's in Bi₂Se₃ by over half."], "structure": {"cell": {"a": 4.085, "c": 10.51}, "sites": [["Y", "2g", 0, 0.5, 0.2493], ["Ir", "1a", 0, 0, 0], ["Ir", "1b", 0.5, 0.5, 0], ["Ir", "2g", 0, 0.5, 0.6378], ["Cu", "1c", 0.5, 0.5, 0.5], ["Ga", "1d", 0, 0, 0.5], ["Ga", "2g", 0, 0.5, 0.8682]], "relaxed_in": "r²SCAN", "starting_structure": "a calculated one from the Alexandria database"}, "values": {"sites": {"Ir1": {"isomer_shift_mm_per_s": -0.08, "quadrupole_splitting_mm_per_s": 3.82, "Vzz_1e21_V_per_m2": 24.8, "asymmetry": 0, "Vzz_axis": "along c"}, "Ir2": {"isomer_shift_mm_per_s": -0.09, "quadrupole_splitting_mm_per_s": 3.93, "Vzz_1e21_V_per_m2": 25.5, "asymmetry": 0, "Vzz_axis": "along c"}, "Ir3": {"isomer_shift_mm_per_s": 1.16, "quadrupole_splitting_mm_per_s": -2.36, "Vzz_1e21_V_per_m2": -14.9, "asymmetry": 0.38, "Vzz_axis": "along c (towards a neighbouring Ga)"}}, "mean_isomer_shift_mm_per_s": 0.54}, "ground_state": {"method": "r²SCAN", "program": "dft", "energy_above_hull_meV_per_atom": 62, "magnetic_order": "none"}, "notes_on_the_results": {"notes": ["The parameters are for atoms at rest. Velocities are for the γ ray of 73 keV. The splitting has the sign of eQVzz, for the ground level's tabulated quadrupole moment Q of +751 mb (Stone, IAEA, INDC(NDS)-0833, 2021). A site's number counts its element's sites in the structure's order.", "By Löwdin's projections in the DFT code, Ir1's d orbitals hold 8.11 electrons, and dxy + dx²−y² − (dxz + dyz)/2 − dz² is −0.08, with z along the axis of Vzz; Ir2's d orbitals hold 8.12 electrons, and dxy + dx²−y² − (dxz + dyz)/2 − dz² is −0.11, with z along the axis of Vzz; Ir3's d orbitals hold 8.26 electrons, and dxy + dx²−y² − (dxz + dyz)/2 − dz² is +0.05, with z along the axis of Vzz. These counts move charge from anions to cations, so they compare only between sites with like neighbours, and to about 0.03 electron. A positive imbalance makes Vzz more positive, but uneven p orbitals, which aren't counted, often outweigh it.", "The isomer shift is against Ir metal, from the density at the nucleus by a straight line that is fitted to the measured shifts of 7 sites. So few sites make the known error itself unsure, and five of them are complex ions, which we calculated in salts of our own choice."]}, "run_times": {"this_property": ["r²SCAN single point with electric field gradients (10 atoms, 2,250 k-points): 3.3 min on 4 vCPUs (Intel Xeon).", "r²SCAN single point with electric field gradients on a coarser k-mesh as a check (10 atoms, 1,024 k-points): 59 s on 4 vCPUs (Intel Xeon).", "r²SCAN single point (10 atoms, 486 k-points): 51 s on 4 vCPUs (AMD EPYC).", "Together these used 21 vCPU-minutes."]}}